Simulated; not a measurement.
{"step": "AlH(CH3)2* → AlH(CH3)* + CH3*", "covered_by": "CO*, 12 in the cell, or 11.2 a nm²", "face": "RuAl(100)", "about": "Part of a network of reactions for the thermal atomic layer deposition of RuAl on itself. The slab was cut from the crystal at rev-vdW-DF2's lattice (a = 2.993 Å), and is 8.8 Å thick, with its lowest 57% of atoms held and Al outermost. In rev-vdW-DF2 it had the lowest surface energy of 8 endings of 5 low-index faces that aren't polar, each in its smallest cell, at chemical potentials midway between those of the film's equilibria with its two neighbouring solids. In rev-vdW-DF2's tests of this slab with Cl, CO and an adatom, a finer k-mesh than the energies' moved an energy of adsorption by up to 0.02 eV (0.9%), a wider cell (where the site was the same) by 0.02 eV (0.9%), and more held layers by 0.02 eV (1.2%), where the percentages are of those energies' mean size.", "method": "Plane-wave PAW DFT in our DFT code. rev-vdW-DF2 made the structures and vibrations, from starts that learned potentials proposed, and r²SCAN+rVV10, optB88-vdW and RPBE are single points on those structures. optB88-vdW is close kin to rev-vdW-DF2, so their agreement shows little. RPBE has no dispersion, so it binds large fragments too weakly, to the slab and to each other. A star marks what is adsorbed. Energies are electronic, with no zero-point energy unless they say so. PET-MAD ran with D3 dispersion. The slab is Al48Ru36, with its lowest 48 atoms held, in a cell of 1.07 nm² by 27.5 Å, with a dipole correction. Its k-mesh is 2×2 shifted for structures and 3×3 for energies, which are extrapolated from a Gaussian smearing of 0.2 eV. Each energy had a search for lower electronic states. rev-vdW-DF2's also tested for a magnet, and the other methods have spin only where it found one. In a bond or a structure the slab's atoms are marked (s) and the layer's (l), and z is from the slab's highest atom under the layer alone. Atoms count as bonded within 1.22 times the sum of their covalent radii plus 0.1 Å, and hollows of different stacking aren't told apart. Wavenumbers are with the slab held still, so by the reduced mass the stretch of a bond to one of its atoms is too low, by up to about half where that atom is much the lighter. The layer is held still too, so the stretch of a heavy atom's bond to one of its light atoms can be several times too low. The layer's copies are spectators, and whatever the equation names is added to them. Every structure has that same count, which stay whole on the slab but are arranged anew, and its energy is taken against the layer alone, as its own search arranged it, which needn't be the lowest way. What is added can squeeze the spectators into the rest of a small cell, which can cost more than on a wide face at this coverage. Only a metal atom that is added, bare or in a complex, may bond to spectators, and not if one of its ligands is their like. Any other bond to one counts as another species, and so as another step. Whether such a layer would form, or last at a process's temperature, isn't tested here. Each reactant and product is at its lowest found, in a cell of its own with the whole layer. But AlH(CH3)2* was sought by landing the free molecule, so a lower form may lie behind a barrier. A path may pass through such a form, and the values still count from the given one.", "the_layer_alone_in_rev-vdW-DF2": {"copies_by_their_bonds": {"C to 1 Al": 12}}, "search": "The learned potential PET-MAD began 36 scans and 80 guesses with the bonds half made, tried tops in 128 further arrangements of the spectators, and refined the lowest. DFT tried 2 of its lowest paths, and a lower one may exist. Moves between sites, of the spectators too, are taken to be faster than the step.", "known_errors": ["Against 15 barriers of small molecules on Ru, Rh, Ir and NiAl, derived from measurements (three are those of functionals that match molecular beams, one of them RPBE), the mean absolute error was 0.41 eV (46% of the mean size) in rev-vdW-DF2, 0.50 (55%) in r²SCAN+rVV10, 0.35 (39%) in optB88-vdW and 0.16 (18%) in RPBE. On average rev-vdW-DF2 put the 7 from the gas 0.56 eV (77%) too low, the 5 splittings on the surface 0.29 eV (31%) too low and the 3 recombinations 0.28 eV (22%) too high. In rev-vdW-DF2, 29 differences between them of over 0.2 eV (0.87 on average) were 58% off, and 86% had the right sign. So rev-vdW-DF2 missed our pass mark (0.2 eV and 25%, with differences under 50% off and 85% right in sign). RPBE met it. Trends between faces are barely tested. No measured case had a halogen, a precursor or a large ligand, or was on Mo or a silicide.", "In all 26 whole reactions that were checked against tabulated enthalpies (of metal halides, carbonyls and RuO₄), all four methods put the way from the gaseous precursor to the film too far uphill, by a mean 1.6 to 1.9 eV a molecule (47% to 57% of the mean size). Their spread doesn't show this error, and how it's shared among the steps is unknown.", "That check is of clean faces. Among spectators only two values were checked, water's binding among O on Ru and CO's barrier to burning among O on Rh (with 0.44 of a layer, against the measured 0.5), and the mean absolute error was 0.18 eV (20% of the mean size) in rev-vdW-DF2, 0.33 (37%) in r²SCAN+rVV10, 0.18 (21%) in optB88-vdW and 0.27 (30%) in RPBE. These are too few for a pass.", "A lower arrangement may exist. A fragment that is no step's reactant has seldom had such a start.", "Of 161 random states and tops on covered faces, a search twice as long from another seed found one lower by over 0.1 eV for 29 (18%), by 1.12 eV at most, and only a higher one for 25. It found one for 1 of the 2 that had none.", "In 14 random cases with no spin in the narrower cells, VASP's r²SCAN+rVV10 gave the saddles' heights over their two ends within 0.008 eV of this program's on average (1.0% of their mean size), and 0.04 eV at worst."], "outcome": "The top is a saddle that was converged on DFT's forces, with a negative curvature along its mode. DFT relaxations from its two sides gave the structures before and after it. Those could stop at 0.05 eV/Å, so either may be a shelf and no true minimum.", "top_above_the_reactants_eV": {"covered": {"rev-vdW-DF2": 1.96, "r²SCAN+rVV10": 1.63, "optB88-vdW": 2.11, "RPBE": 3.22, "range": "1.59 eV, 71% of their mean size (0.48 eV without RPBE)"}, "clean": {"rev-vdW-DF2": 0.67, "r²SCAN+rVV10": 0.81, "optB88-vdW": 0.65, "RPBE": 0.69}}, "top_above_the_free_molecule_eV": {"covered": {"rev-vdW-DF2": 1.67, "r²SCAN+rVV10": 1.3, "optB88-vdW": 1.68, "RPBE": 3.36, "range": "2.06 eV, 103% of their mean size (0.38 eV without RPBE)", "signs": "agree"}, "clean": {"rev-vdW-DF2": -1.32, "r²SCAN+rVV10": -1.43, "optB88-vdW": -1.32, "RPBE": -0.59}}, "top_above_the_products_eV": {"covered": {"rev-vdW-DF2": 1.21, "r²SCAN+rVV10": 1.14, "optB88-vdW": 1.18, "RPBE": 0.83, "range": "0.38 eV, 35% of their mean size (0.07 eV without RPBE)"}, "clean": {"rev-vdW-DF2": 0.17, "r²SCAN+rVV10": 0.09, "optB88-vdW": 0.21, "RPBE": 0.34}}, "reaction_energy_eV": {"covered": {"rev-vdW-DF2": 0.75, "r²SCAN+rVV10": 0.49, "optB88-vdW": 0.93, "RPBE": 2.38, "range": "1.89 eV, 166% of their mean size (0.44 eV without RPBE)", "signs": "agree"}, "clean": {"rev-vdW-DF2": 0.5, "r²SCAN+rVV10": 0.72, "optB88-vdW": 0.45, "RPBE": 0.34}}, "rise_of_the_top_from_the_clean_face_eV": {"rev-vdW-DF2": 2.99, "r²SCAN+rVV10": 2.72, "optB88-vdW": 3.0, "RPBE": 3.96, "range": "1.24 eV, 39% of their mean size (0.28 eV without RPBE)", "signs": "agree"}, "rates": {"about": "By transition-state theory, at kT/h over the highest in free energy of the top and the two sides, with no tunnelling, diffusion or count of equivalent paths. Where two fragments meet, a constant is per site, and is to be multiplied by both coverages. The adsorbate's atoms vibrate harmonically on a rigid slab, with imaginary modes and those under 50 cm⁻¹ raised to that, which understates the entropy of what is loosely bound. They leave out the layer's own vibrations and the entropy of its arrangements.", "°C": [200, 300, 400], "forward": {"rev-vdW-DF2_zero_point_change_to_the_top_eV": 0.01, "rev-vdW-DF2_prefactor_over_the_top_at_300_°C_per_s": "8.1e+10", "log10_rate_constant_per_s": {"rev-vdW-DF2": [-10.1, -6.4, -3.8], "r²SCAN+rVV10": [-6.6, -3.5, -1.4], "optB88-vdW": [-11.7, -7.7, -5.0], "RPBE": [-23.5, -17.5, -13.3], "range": [16.9, 14.0, 11.9], "range_without_RPBE": [5.1, 4.2, 3.6]}}, "backward": {"rev-vdW-DF2_zero_point_change_to_the_top_eV": -0.09, "rev-vdW-DF2_prefactor_over_the_top_at_300_°C_per_s": "8.8e+13", "log10_rate_constant_per_s": {"rev-vdW-DF2": [1.9, 4.1, 5.6], "r²SCAN+rVV10": [2.6, 4.7, 6.1], "optB88-vdW": [2.2, 4.3, 5.8], "RPBE": [5.9, 7.4, 8.4], "range": [4.0, 3.3, 2.8], "range_without_RPBE": [0.7, 0.6, 0.5]}}, "from_the_gas": {"about": "Of an ideal gas that is trapped at every collision, and then either leaves or takes this step, on 15 sites a nm². It assumes a free way to where the path begins, which may be a ready hole in the layer, so the real chance may be orders of magnitude lower.", "collisions_per_site_and_s_at_10_Pa": [11000.0, 9600.0, 8900.0], "log10_chance_per_collision_if_the_way_in_is_free": {"rev-vdW-DF2": [-24.1, -20.7, -18.4], "r²SCAN+rVV10": [-20.2, -17.5, -15.6], "optB88-vdW": [-24.2, -20.8, -18.5], "RPBE": [-42.2, -35.7, -31.1], "range": [22.0, 18.2, 15.5], "range_without_RPBE": [4.0, 3.3, 2.9]}}}, "in_rev-vdW-DF2": {"apart": {"AlH(CH3)2*": "it lies clear of the slab", "AlH(CH3)*": "it lies clear of the slab; Al to a spectator's O (×2)", "CH3*": "C to 1 Al"}, "along_the_path": {"before": {"eV_against_the_top_on_the_structures_mesh": -2.01, "parting_Al1–C2_Å": 1.95, "bonded": "H to 1 Al; Al to a spectator's O"}, "top": {"eV_against_the_top_on_the_structures_mesh": 0.0, "parting_Al1–C2_Å": 3.16, "bonded": "Al to 1 Al; H to 1 Al; Al to a spectator's O (×2)"}, "after": {"eV_against_the_top_on_the_structures_mesh": -0.05, "parting_Al1–C2_Å": 4.68, "bonded": "Al to 1 Al; H to 1 Al; Al to a spectator's O (×2)"}}, "at_the_top": {"bonds_to_the_slab_Å": {"Al1–Al(s)": [2.96], "H10–Al(s)": [1.8]}, "own_bonds_Å": {"Al1–C6": 1.94, "Al1–H10": 1.67}, "bader_charge_e": 0.9, "bader_charges_e": {"Al1": 2.33, "C2": -0.13, "C6": -0.73}, "work_function_eV": {"the_layer_alone": 5.19, "with_it": 4.69}, "moment_of_the_cell_μB": 0.97, "wavenumbers_cm-1": "57i 93 108 127 143 181 208 221 228 245 299 310 651 679 698 723 813 1058 1190 1357 1365 1401 1406 1622 2959 3031 3034 3048 3194 3227", "to_the_nearest_spectators_Å": ["Al1–O(l) 1.87", "Al1–O(l) 1.96", "H5–O(l) 2.32"], "structure_Å": "Al1 0.00 0.00 2.68; C2 0.84 -2.19 4.81; H3 -0.09 -2.04 5.36; H4 1.69 -1.55 5.02; H5 1.00 -3.14 4.31; C6 -0.35 0.69 4.46; H7 0.54 0.67 5.11; H8 -0.69 1.73 4.38; H9 -1.14 0.11 4.95; H10 -0.15 -1.37 1.74; Al(s) 0.27 -1.21 0.00; O(l) -1.13 0.97 1.54; O(l) 1.89 -0.21 2.22; O(l) 0.86 -5.14 3.15"}}, "notes": ["AlH(CH3)2* is bound differently on the clean face (Al to 4 Al and 1 Ru; C to 1 Al; H to 1 Al), so the two faces' values are of unlike states.", "AlH(CH3)* is bound differently on the clean face (Al to 4 Al and 1 Ru; H to 1 Al), so the two faces' values are of unlike states.", "The two faces' tops are bound in unlike ways, so their difference includes a change of path.", "In RPBE the reactant lies above the free molecule at this structure, so barriers and rates from that state mean little there."], "doubts": ["Some of these results are doubtful; see the notes after them."], "notes_on_the_results": {"doubts": ["In rev-vdW-DF2 1 of 5 starts of AlH(CH3)2* didn't stay as they were. The lowest of those bonded to a spectator, or changed or pushed off one, 0.24 eV above the given state.", "In rev-vdW-DF2 1 of 4 starts of AlH(CH3)* didn't stay as they were. The lowest of those bonded to a spectator, or changed or pushed off one, 0.45 eV below the given state, which may be short-lived.", "In rev-vdW-DF2 the minimum just after the top is shallow, and lies about 1.16 eV above the products' own states. The way on from there wasn't followed, so the barrier may be too low."]}, "run_times": ["a search for a fragment's layers with the learned potential PET-MAD (132 atoms): 3,800 s on 16 vCPUs (AMD EPYC).", "anneals by molecular dynamics, and relaxations with a learned potential, and not DFT (108 atoms): 190 s on one shared H100.", "relaxations with a learned potential, and not DFT (108 atoms): 2 s on one shared H100.", "rev-vdW-DF2 relaxation of a slab in our DFT code, 5 runs (108 atoms): 61 to 172 s each on 16 vCPUs (AMD EPYC).", "rev-vdW-DF2 single point on a slab in our DFT code, with a search for lower electronic states, 4 runs (108 to 118 atoms): 46 to 790 s each on 16 vCPUs (AMD EPYC, Intel Xeon).", "a search for a fragment's poses with the learned potential PET-MAD (94 atoms): 849 s on 16 vCPUs (AMD EPYC).", "a search for a step's saddles with the learned potential PET-MAD, 2 runs (94 to 118 atoms): 2,547 to 3,840 s each on 16 vCPUs (AMD EPYC, Intel Xeon).", "a search for a fragment's poses among spectators with the learned potential PET-MAD (118 atoms): 1,298 s on 16 vCPUs (AMD EPYC).", "rev-vdW-DF2 search for a saddle and its ends in our DFT code, with the learned potential PET-MAD choosing the steps, 2 runs (118 atoms): 1,036 to 1,088 s each on 16 vCPUs (AMD EPYC, Intel Xeon).", "r²SCAN+rVV10 single point on a slab in our DFT code, with a search for lower electronic states (108 atoms): 197 s on 16 vCPUs (Intel Xeon).", "optB88-vdW single point on a slab in our DFT code, with a search for lower electronic states (108 atoms): 95 s on 16 vCPUs (Intel Xeon).", "RPBE single point on a slab in our DFT code, with a search for lower electronic states (108 atoms): 40 s on 16 vCPUs (AMD EPYC).", "r²SCAN+rVV10 single point on a slab in our DFT code, with a search for lower electronic states, 2 runs (118 atoms): 204 to 255 s each on 32 vCPUs (AMD EPYC, Intel Xeon).", "optB88-vdW single point on a slab in our DFT code, with a search for lower electronic states, 2 runs (118 atoms): 135 to 180 s each on 32 vCPUs (AMD EPYC).", "RPBE single point on a slab in our DFT code, with a search for lower electronic states, 2 runs (118 atoms): 138 to 169 s each on 32 vCPUs (AMD EPYC, Intel Xeon).", "rev-vdW-DF2 force constants of an adsorbate by finite differences in our DFT code, 4 runs (118 atoms): 719 to 1,387 s each on 16 vCPUs (AMD EPYC, Intel Xeon).", "rev-vdW-DF2 single point on a slab in our DFT code, with a search for lower electronic states (118 atoms): 272 s on 32 vCPUs (AMD EPYC)."]}